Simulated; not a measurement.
{"formula": "MoRhIr6", "space_group": "P-6m2", "property": "relaxed structure and formation energy", "method": {"name": "r²SCAN", "program": "dft", "known_error": "On alloys and other crystals with few anions or none in our tests, it missed measured formation enthalpies by 0.05 eV per atom and volumes by 1.5% on average. Its competing phases and elements may have used any of our builds. Put on one zero, their energies agreed within 0.13 meV per atom in nine of ten, but about one magnetic run in fifty ended in another state."}, "notes": ["A learned potential took the relaxation's first steps, and DFT finished it. No distortion of lower symmetry was looked for, except any that an order of spins or orbitals brings, so the crystal may be unstable against one.", "The values with spin–orbit coupling rest on a further run, with no atom moved. All the others leave it out.", "The hull is built from a list of measured and predicted phases of these elements, in the same method. Most of those were relaxed by a learned potential and then loosely by DFT, which in a few left the potential's cell as it was.", "In our tests the cohesive energies of 22 transition metals missed by 0.4 eV per atom on average, and a compound carries its elements' errors in proportion.", "The states at the Fermi level are averaged over about 0.1 eV.", "A label such as Ir1 counts that element's sites, in the structure's order.", "The formation energy is relative to bcc Mo, fcc Rh and fcc Ir.", "Our list of phases has no other structure of this formula, so none was compared."], "structure": {"cell": {"a": 5.489, "c": 4.375}, "sites": [["Mo", "1a", 0, 0, 0], ["Rh", "1d", "1/3", "2/3", 0.5], ["Ir", "3j", 0.4989, 0.5011, 0], ["Ir", "3k", 0.8315, 0.1685, 0.5]], "relaxed_in": "r²SCAN", "before_relaxation": {"source": "a calculated one from the Alexandria database", "space_group": "P-6m2", "cell": {"a": 5.53, "c": 4.42}, "sites": [["Mo", "1a", 0, 0, 0], ["Rh", "1d", "1/3", "2/3", 0.5], ["Ir", "3j", 0.4993, 0.5007, 0], ["Ir", "3k", 0.8324, 0.1676, 0.5]]}}, "values": {"formation_energy_eV_per_atom": -0.137, "energy_above_hull_meV_per_atom": 53, "cohesive_energy_eV_per_atom": 6.86, "band_gap_eV": 0.0, "states_at_fermi_level_per_eV_per_atom": 0.98, "unenhanced_sommerfeld_coefficient_mJ_per_K2_per_mol_of_atoms": 2.32, "density_g_per_cm3": 19.67, "volume_Å3_per_atom": 14.27, "magnetic_order": "none", "formation_energy_with_spin_orbit_eV_per_atom": -0.137, "band_gap_with_spin_orbit_eV": 0.0, "states_at_fermi_level_with_spin_orbit_per_eV_per_atom": 0.95, "dimensions_of_bonding": 3, "is_polar": false, "nearest_neighbours_Å": {"Rh–Ir": 2.69, "Ir–Ir": 2.7, "Mo–Ir": 2.71}, "neighbours": {"Mo": "12 Ir (6 at 2.71 and 6 at 2.74 Å) [anticuboctahedron]", "Rh": "12 Ir (6 at 2.69 and 6 at 2.74 Å) [anticuboctahedron]", "Ir1": "2 Rh at 2.69 Å, 8 Ir (4 at 2.70, 2 at 2.73 and 2 at 2.76 Å) and 2 Mo at 2.74 Å [anticuboctahedron]", "Ir2": "8 Ir (4 at 2.70, 2 at 2.71 and 2 at 2.77 Å), 2 Mo at 2.71 Å and 2 Rh at 2.74 Å [anticuboctahedron]"}, "shortest_distances_of_other_pairs_Å": {"Mo–Rh": 3.85}, "lowest_mixture_of_other_formulas": [{"formula": "MoIr3", "space_group": "P6_3/mmc", "share_of_atoms": 0.5, "formation_energy_eV_per_atom": -0.36, "structure_is_from": "the Materials Project"}, {"formula": "RhIr2", "space_group": "Immm", "share_of_atoms": 0.312, "formation_energy_eV_per_atom": -0.027, "structure_is_from": "Alexandria"}, {"formula": "RhIr8", "space_group": "I4/mmm", "share_of_atoms": 0.188, "formation_energy_eV_per_atom": -0.012, "structure_is_from": "Alexandria"}], "energy_above_that_mixture_meV_per_atom": 53}, "notes_on_the_results": {"notes": ["No lower state came from starting with parallel or opposed spins."]}, "run_times": {"relaxation_and_ground_state": ["The learned potential PET-MAD, first guess at the structure, which DFT may not use (8 atoms): 14 s on 4 vCPUs (AMD EPYC).", "r²SCAN single point, 15 runs: from 17 s (8 atoms, 384 k-points, light settings) to 84 s (16 atoms, 196 k-points, spin-polarised, light settings) on 4 vCPUs (Intel Xeon), summing to 7.7 min.", "r²SCAN single point, 2 runs (16 atoms, 192 k-points, spin-polarised, light settings): 16 to 18 s each on 16 vCPUs (AMD EPYC).", "r²SCAN relaxation (8 atoms, 441 k-points, 5 steps): 37 s on 4 vCPUs (Intel Xeon).", "r²SCAN relaxation (8 atoms, 891 k-points, 4 steps): 9 s on 16 vCPUs (AMD EPYC).", "r²SCAN single point with band energies (8 atoms, 441 k-points, bands at 166 k-points): 43 s on 4 vCPUs (Intel Xeon).", "r²SCAN single point with density of states (8 atoms, 189 k-points, 1,512-point k-mesh for the density of states): 34 s on 4 vCPUs (Intel Xeon).", "r²SCAN+SOC single point with density of states (8 atoms, 189 k-points, 1,512-point k-mesh for the density of states): 16 s on 16 vCPUs (AMD EPYC).", "Together these used 55 vCPU-minutes."]}}